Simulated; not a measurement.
{"formula": "FrAlBr4", "space_group": "Pnma", "property": "relaxed structure and formation energy", "method": {"name": "r²SCAN+rVV10", "program": "dft", "known_error": "On compounds with a large volume per atom in our tests, it missed measured formation enthalpies by 0.06 eV per atom and volumes by 1.7% on average."}, "notes": ["The values with spin–orbit coupling rest on a further run, with no atom moved. All the others leave it out.", "The hull is built from a list of measured and predicted phases of these elements, in the same method. Most of those were relaxed by a learned potential and then loosely by DFT, which in a few left the potential's cell as it was.", "A label such as Br1 counts that element's sites, in the structure's order.", "The formation energy is relative to bcc Fr (a calculated form, as the solid has never been made), fcc Al and solid Br₂.", "Nearly all the compounds of Fr from which the hull is built are copies of like elements' compounds, so a missing competing phase is likelier than usual.", "Francium has no stable isotope, so this crystal is radioactive.", "The gap of a halide in r²SCAN+rVV10 is typically 25 to 35% too narrow, by our tests."], "values": {"formation_energy_eV_per_atom": -1.611, "energy_above_hull_meV_per_atom": 0, "band_gap_eV": 4.93, "gap_is_direct": true, "least_direct_gap_eV": 4.93, "density_g_per_cm3": 4.22, "volume_Å3_per_atom": 37.36, "magnetic_order": "none", "formation_energy_with_spin_orbit_eV_per_atom": -1.607, "band_gap_with_spin_orbit_eV": 4.87, "least_direct_gap_with_spin_orbit_eV": 4.87, "dimensions_of_bonding": 3, "is_polar": false, "nearest_neighbours_Å": {"Al–Br": 2.3, "Fr–Br": 3.74}, "neighbours": {"Fr": "12 Br (10 at 3.74 to 4.04 and 2 at 4.63 Å) [1 more Br at 5.10 Å]", "Al": "4 Br (1 at 2.30 and 3 at 2.31 Å) [AlBr₄ tetrahedron, angles 106 to 113°]", "Br1": "1 Al at 2.31 Å and 3 Fr (1 at 3.82 and 2 at 4.04 Å)", "Br2": "1 Al at 2.30 Å and 3 Fr (1 at 3.76 and 2 at 4.63 Å)", "Br3": "1 Al at 2.31 Å and 3 Fr (1 at 3.74, 1 at 3.80 and 1 at 3.98 Å)"}, "lowest_mixture_of_other_formulas": [{"formula": "AlBr3", "space_group": "C2/m", "share_of_atoms": 0.667, "formation_energy_eV_per_atom": -1.246, "structure_is_by_analogy": true}, {"formula": "FrBr", "space_group": "Pm-3m", "share_of_atoms": 0.333, "formation_energy_eV_per_atom": -1.992, "structure_is_by_analogy": true}], "energy_above_that_mixture_meV_per_atom": -117}, "structure": {"cell": {"a": 12.301, "b": 7.425, "c": 9.816}, "sites": [["Fr", "4c", 0.1801, 0.25, 0.1727], ["Al", "4c", 0.0744, 0.25, 0.694], ["Br", "4c", 0.2271, 0.25, 0.5577], ["Br", "4c", 0.415, 0.25, 0.9283], ["Br", "8d", 0.0832, 0.0009, 0.8346]], "relaxed_in": "r²SCAN+rVV10", "before_relaxation": {"source": "a guess, made by putting other elements into another crystal's structure, with its cell estimated from like compounds, by learned potentials and a fit to DFT's volumes", "space_group": "Pnma", "cell": {"a": 12.374, "b": 7.618, "c": 10.092}, "sites": [["Fr", "4c", 0.1785, 0.25, 0.1698], ["Al", "4c", 0.0737, 0.25, 0.6966], ["Br", "4c", 0.2213, 0.25, 0.5538], ["Br", "4c", 0.4095, 0.25, 0.914], ["Br", "8d", 0.0867, 0.0033, 0.8335]]}}, "notes_on_the_results": {"notes": ["DFT reaches this structure both by itself and after a learned potential has taken the relaxation's first steps. No distortion of lower symmetry was looked for, except any that an order of spins or orbitals brings, so the crystal may be unstable against one.", "The AlBr₃ in the mixture lies 26 meV per atom below a measured form, which is in space group P2_1/c (COD 1557154).", "Another structure of this formula, one built by analogy with a form of CsTlBr₄, in space group P2_12_12_1, lies 4 meV per atom below the crystal, which counts as a tie, and its volume is about 4% smaller.", "The relaxed crystal is itself among the listed phases, one built by analogy with a form of CsAlBr₄.", "No moments survive from a start with parallel spins.", "The band gap is direct, at Γ."]}, "run_times": {"relaxation_and_ground_state": ["The learned potential PET-MAD, first guess at the structure, which DFT may not use (24 atoms): 11 s on 4 vCPUs (Intel Xeon).", "r²SCAN+rVV10 single point, 2 runs (24 atoms, 12 k-points, spin-polarised): 53 to 57 s each on 16 vCPUs (Intel Xeon).", "r²SCAN+rVV10 single point (24 atoms, 8 k-points): 69 s on 4 vCPUs (Intel Xeon).", "r²SCAN+rVV10 relaxation, 4 runs (24 atoms): from 71 s (8 k-points, 4 steps) to 3.7 min (12 k-points, 12 steps) on 16 vCPUs (Intel Xeon), summing to 8.3 min.", "r²SCAN+rVV10 single point with band energies, 2 runs (24 atoms, 12 k-points): 29 s (bands at 8 k-points) and 65 s (bands at 47 k-points) on 16 vCPUs (Intel Xeon).", "r²SCAN+rVV10+SOC single point with band energies (24 atoms, 8 k-points, bands at 11 k-points): 2.8 min on 16 vCPUs (Intel Xeon).", "Together these used 4.0 vCPU-hours."]}}